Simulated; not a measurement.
{"formula": "CoPdCl4", "space_group": "C2/c", "property": "refractive index and optical absorption", "method": {"name": "r²SCAN+U+rVV10 by independent particles, moved to HSE06's gap, without excitons, local fields, phonons or spin–orbit coupling", "program": "dft", "known_error": "We have no test on magnets, and in our tests on 54 other crystals with direct gaps over 1.2 eV, it missed the refractive index measured below the gap by 3% on average."}, "notes": ["In a magnet one shift for all transitions is crude, and those within an ion's own shell, which colour many such crystals, are missing. Local fields would lower the index and the absorption most for light polarised perpendicular to its layers. In our tests on four layered semiconductors, that index less the one within the layers was 0.2 to 0.6 too high, so a large birefringence may be half the real one, and a small one many times too small or of the wrong sign.", "The onsets share the error of HSE06's gap. In our tests on 44 magnetic insulators of 3d metals, HSE06 missed the measured gap, mostly an edge of absorption, by 0.7 eV on average, and was usually too wide.", "The remaining notes are on the crystal's structure and ground state.", "In our tests on five chlorides and bromides, the gap in r²SCAN with a U was up to 1.5 eV too narrow.", "r²SCAN+U+rVV10 can choose the wrong magnetic order, or give one to a crystal that really has none."], "values": {"refractive_index_at_long_wavelengths": 2.02, "electronic_permittivity": 4.08, "refractive_index_at_589_nm": 2.09, "refractive_index_at_589_nm_by_polarisation": {"at 17° from c": 1.88, "along b": 2.13, "at 11° from a": 2.25}, "birefringence_at_long_wavelengths": 0.309, "birefringence_at_589_nm": 0.366, "abbe_number": 16, "onset_of_direct_absorption_at_1_per_μm_eV": 3.1, "onset_above_band_gap_eV": 0.3, "onset_of_direct_absorption_at_10_per_μm_eV": 4.24, "direct_absorption_at_589_nm_per_μm": 0, "efficiency_of_an_ideal_solar_cell_0.5_μm_thick_by_direct_absorption_percent": 4.0}, "structure": {"cell": {"a": 6.758, "b": 13.591, "c": 6.617, "beta": 118.3}, "sites": [["Co", "4e", 0, 0.0641, 0.25], ["Pd", "4e", 0, 0.5592, 0.25], ["Cl", "8f", 0.229, 0.0609, 0.6871], ["Cl", "8f", 0.2456, 0.1787, 0.2182]], "relaxed_in": "r²SCAN+U+rVV10 (U = 2.3 eV on Co)", "starting_structure": "a calculated one from the Alexandria database"}, "ground_state": {"method": "r²SCAN+U+rVV10", "program": "dft", "energy_above_hull_meV_per_atom": 49, "magnetic_order": "antiferromagnetic"}, "notes_on_the_results": {"notes": ["Every transition is moved up by 1.36 eV, which makes the least direct gap 2.83 eV, as in HSE06. The band gap in HSE06 is 2.80 eV, and without phonons nothing is absorbed between the two.", "The transition across r²SCAN+U+rVV10's least direct gap is forbidden or nearly so: its Kane energy 2|p|²/m is under 0.01 eV. The first transition at that point whose mean Kane energy is 1 eV or more lies 2.30 eV higher.", "Some polarisation reaches 1 per μm at 3.02 eV, and at 3.16 eV all of them do, a spread of 0.14 eV. The first polarisation lies along b and the last at 8° from c, 88° apart.", "Up to 10 eV, the mean ε₂, smoothed by 0.1 eV, has a peak of 4.8 at 5.7 eV.", "Sunlight (AM1.5G) offers 3.1 mA/cm² above the band gap of 2.80 eV, of which a film 500 nm thick on a mirror, with no reflection at its front, absorbs 1.7. With only the radiative loss of a perfect absorber with that gap, a film's efficiency would be 4.0%."]}, "run_times": {"this_property": ["HSE06 single point with band energies (24 atoms, 18 k-points, bands at 9 k-points, spin-polarised): 57 s on 32 vCPUs (AMD EPYC).", "r²SCAN+U+rVV10 single point with independent-particle optics (24 atoms, 96 k-points, 266 bands, k·p interpolation between the k-points, spin-polarised): 2.3 min on 16 vCPUs (AMD EPYC).", "r²SCAN+U+rVV10 single point with independent-particle optics (24 atoms, 96 k-points, 1 k-point for the optics, 75 empty bands, spin-polarised): 2.9 min on 16 vCPUs (Intel Xeon).", "Together these used 1.9 vCPU-hours."]}}